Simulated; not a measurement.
{"formula": "C6H4N10S2Zn", "space_group": "C2/c", "property": "Seebeck coefficient against doping and temperature", "of": {"carriers": "electrons"}, "method": {"name": "Boltzmann equation at a constant relaxation time, on r²SCAN's bands with spin–orbit coupling and without rVV10", "program": "The DFT code and BoltzTraP2 26.3.1", "known_error": "In our only tests with gaps over 1 eV in r²SCAN, on three oxides and TiCoSb, whose gaps reach 2.2 eV, it fell short of all 14 measured coefficients, typically by a third. Our checks add no k-points between the lines that a note describes, so a value can occasionally be off by several times what they show, above all where many bands cross near an edge, as in a supercell."}, "notes": ["Each mass is that of one parabolic band with as many electrons and the same conductivity or Seebeck coefficient. Those are of the electrons alone, and count the undoped crystal's own among them.", "The values without an axis are for grains of all orientations side by side. In so low a symmetry the axes are the conductivity's principal ones, which are found anew at each doping and temperature.", "While one sign of carrier conducts, the coefficient depends on how the relaxation time changes with energy, and not on its length. The second set of values has scattering in proportion to the density of states, which in doped crystals missed measurements by more, nearly always falling short, and sometimes had the wrong sign.", "The highest power factor is sought among the dopings of 10¹⁷ to 10²¹ per cm³ that give the coefficient the carriers' own sign, and leave the Fermi level within 0.5 eV of the gap.", "Doping only moves the Fermi level in the static crystal's bands, which is crude at 10²¹ per cm³. Phonon drag and polarons are left out, and whether the crystal can be so doped or so heated isn't calculated.", "The remaining notes are on the crystal's structure and ground state.", "The gap in r²SCAN+rVV10 is typically 20 to 30% too narrow, by our tests."], "caution": "Some of these results are doubtful; see the notes after them.", "values": {"net_doping_per_cm3": [1e+18, 1e+19, 1e+20, 1e+21], "seebeck_coefficient_microvolt_per_K": {"300 K": [-623, -425, -234, -74], "600 K": [-699, -501, -303, -108], "900 K": [-710, -526, -328, -124]}, "seebeck_coefficient_with_scattering_by_density_of_states_microvolt_per_K": {"300 K": [-560, -362, -171, -22], "600 K": [-647, -449, -252, -63], "900 K": [-681, -489, -290, -90]}, "seebeck_coefficient_by_axis_microvolt_per_K": {"best conducting": {"300 K": [-622, -425, -234, -73], "600 K": [-698, -499, -302, null], "900 K": [-716, -524, -325, -132]}, "second": {"300 K": [-643, -445, -253, -87], "600 K": [-714, -515, -317, null], "900 K": [-708, -536, -338, -120]}, "third": {"300 K": [null, null, null, null], "600 K": [null, null, null, null], "900 K": [null, null, null, null]}}, "conductivity_over_relaxation_time_1e18_per_ohm_m_s": {"300 K": [0.0069, 0.068, 0.64, 4.3], "600 K": [0.0041, 0.04, 0.39, 2.9], "900 K": [0.0027, 0.027, 0.26, 2.1]}, "conductivity_over_relaxation_time_by_axis_1e18_per_ohm_m_s": {"best conducting": {"300 K": [0.0088, 0.088, 0.83, 5.7], "600 K": [0.0052, 0.052, 0.5, 3.7], "900 K": [0.0035, 0.034, 0.33, 2.7]}, "second": {"300 K": [0.007, 0.07, 0.68, 5.4], "600 K": [0.0047, 0.047, 0.46, 3.7], "900 K": [0.0034, 0.033, 0.33, 2.6]}, "third": {"300 K": [null, null, null, null], "600 K": [null, null, null, null], "900 K": [null, null, null, null]}}, "undoped_seebeck_coefficient_microvolt_per_K": {"900 K": -160}, "undoped_seebeck_coefficient_with_scattering_by_density_of_states_microvolt_per_K": {"900 K": -517}, "undoped_seebeck_coefficient_by_axis_microvolt_per_K": {"best conducting": {"900 K": 112}, "second": {"900 K": -562}, "third": {"900 K": null}}, "undoped_conductivity_over_relaxation_time_1e18_per_ohm_m_s": {"900 K": 0.00048}, "undoped_conductivity_over_relaxation_time_by_axis_1e18_per_ohm_m_s": {"best conducting": {"900 K": 0.00079}, "second": {"900 K": 0.00045}, "third": {"900 K": null}}, "undoped_carriers_of_each_sign_per_cm3": {"900 K": 1.1e+17}, "fermi_level_above_the_conduction_band_bottom_eV": {"300 K": [-0.13, -0.07, 0.0, 0.09], "600 K": [-0.32, -0.2, -0.08, 0.06], "900 K": [-0.54, -0.36, -0.18, 0.02]}, "conductivity_mass_in_electron_masses": {"300 K": [4.1, 4.1, 4.4, 6.5], "600 K": [7.0, 7.0, 7.2, 9.7], "900 K": [10, 11, 11, 14]}, "seebeck_mass_in_electron_masses": {"300 K": [2.7, 2.7, 2.8, 2.6], "600 K": [2.5, 2.5, 2.4, 2.0], "900 K": [2.0, 2.0, 2.0, 1.6]}, "highest_power_factor_over_relaxation_time_1e10_W_per_m_K2_s": {"300 K": 4.0, "600 K": 4.9, "900 K": 4.1}, "doping_at_that_power_factor_per_cm3": {"300 K": 3e+20, "600 K": 4e+20, "900 K": 4e+20}, "seebeck_coefficient_at_that_power_factor_microvolt_per_K": {"300 K": -162, "600 K": -193, "900 K": -201}, "gap_of_these_bands_eV": 1.5}, "structure": {"cell": {"a": 11.827, "b": 5.728, "c": 17.767, "beta": 106.96}, "sites": [["Zn", "4e", 0, 0.2337, 0.25], ["C", "8f", 0.0428, 0.0763, 0.6201], ["C", "8f", 0.1518, 0.5098, 0.8852], ["C", "8f", 0.2268, 0.2239, 0.8329], ["N", "8f", 0.0213, 0.0634, 0.1627], ["N", "8f", 0.126, 0.4579, 0.3094], ["N", "8f", 0.1735, 0.3625, 0.7758], ["N", "8f", 0.2158, 0.3089, 0.9027], ["N", "8f", 0.2403, 0.3061, 0.0274], ["H", "8f", 0.1265, 0.3807, 0.4269], ["H", "8f", 0.2255, 0.4346, 0.1711], ["S", "8f", 0.0701, 0.2688, 0.5619]], "relaxed_in": "r²SCAN+rVV10", "starting_structure": "a measured one from the Crystallography Open Database"}, "ground_state": {"method": "r²SCAN+rVV10", "program": "dft", "energy_above_hull_meV_per_atom": 388, "magnetic_order": "none"}, "notes_on_the_results": {"notes": ["The undoped crystal's own electrons and holes change the coefficient by 10 μV/K or more up to 10¹⁸ per cm³ at 900 K, and the second set's often at heavier doping and lower temperature too. Those values hang on the gap, and on giving electrons and holes the same relaxation time. r²SCAN usually makes a gap too narrow. HSE06 gives these bands a gap of 2.39 eV.", "The bands have a gap of 1.50 eV, against a gap of 1.51 eV without spin–orbit coupling.", "The sums count the calculated bands' states within 1.2 eV of the band edges, with BoltzTraP2's limit on the Fermi function's argument (fd._FD_XMAX) set to 60. For the second set, our script finds the mean squared velocity at each energy in bins of 0.005 meV, on up to eight randomly shifted k-meshes.", "BoltzTraP2 interpolated the bands from 182 k-points that symmetry leaves distinct, and misses further points near the edges by about 2 meV. The crystal's lattice planes lie up to 17.0 Å apart, so each k-point near a band edge was put on a line of 16 across the zone, at right angles to those planes. As a check, the sums were repeated with lines of half as many, and with a Fourier series that is smoother from one line to the next, each time with other random shifts. That changes the given tables of Seebeck coefficients and conductivities by 5% or less, with a coefficient's size taken as at least 86 μV/K and at most 500. Any that it changes by over 5%, or doesn't give, is null, as is an axis's coefficient wherever its conductivity is. So is any mass or power factor that rests on one, or itself changes by over 10%, or whose best doping isn't settled.", "The undoped values hang on the gap, and the coefficient above all on the assumption that electrons and holes have the same relaxation time. At 300 and 600 K so few carriers cross the gap that they aren't given."]}, "run_times": {"this_property": ["r²SCAN single point (46 atoms, 15 k-points): 19 s on 4 vCPUs (AMD EPYC).", "r²SCAN single point (46 atoms, 80 k-points): 17 s on 16 vCPUs (AMD EPYC).", "r²SCAN single point with band energies, 3 runs (46 atoms, 15 k-points): from 12 s (bands at 26 k-points) to 18 s (bands at 58 k-points) on 16 vCPUs (AMD EPYC), summing to 47 s.", "r²SCAN+SOC single point with band energies, 2 runs (46 atoms, 15 k-points): 59 s (bands at 40 k-points) and 97 s (bands at 28 k-points) on 16 vCPUs (Intel Xeon).", "r²SCAN+SOC single point with band energies (46 atoms, 15 k-points, bands at 160 k-points): 1.8 min on 16 vCPUs (Intel Xeon).", "BoltzTraP2, band interpolation and Boltzmann transport, 3 runs (46 atoms, 10 bands): from 6 s (94 irreducible k-points) to 19 s (182 irreducible k-points) on 4 vCPUs (AMD EPYC), summing to 41 s.", "Together these used 91 vCPU-minutes."]}}